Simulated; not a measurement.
{"formula": "Sc8FeCo2", "space_group": "C2/m", "property": "magnetic ground state among collinear orders", "method": {"name": "r²SCAN", "program": "dft", "known_error": "On metals of V to Ni other than oxides and halides in our tests, it told rightly whether a magnet has a net moment or is an antiferromagnet in 82 of 96, made strong magnets' net moments 14% too large on average, and gave moments to 13 of 22 that have no magnetic order. Its competing phases and elements may have used any of our builds. Put on one zero, their energies agreed within 0.13 meV per atom in nine of ten, but about one magnetic run in fifty ended in another state."}, "notes": ["The moments are spins alone, and a site's is that within a sphere whose radius is about 0.4 of its atom's shortest bond.", "A label such as Sc1 counts that element's sites, in the structure's order.", "r²SCAN puts the magnetic metals Cr, Fe and Co too low in energy beside many of their compounds, so one that has been made can seem unstable, most of all where that element is among its competing phases.", "Plain r²SCAN's moments in the antiferromagnetic metals that we tested were about right where the measured ones are large, but 1 to 2 μB too high where those are about 2 μB or less. Plain r²SCAN also gives moments, small or large, to many metals that have no magnetic order."], "caution": "Some of these results are doubtful; see the notes after them.", "values": {"magnetic_order": "antiferromagnetic", "kind_of_order_is_decided_in_this_method": false, "net_moment_μB_per_formula_unit": 0.0, "site_moments_μB": {"Sc1": [0.15, -0.15], "Sc3": [0.05, -0.05], "Sc4": [0.12, -0.12], "Fe": [1.31, -1.31], "Co": [0.6, -0.6]}, "list_of_orders": [{"order": "the ground state's order (spins opposed in all of the Co–Co pairs at 4.30 Å, none at 4.42 Å, all of the Co–Fe pairs at 4.54 Å and none of the Fe–Fe pairs at 4.62 Å)", "energy_meV_per_magnetic_atom": -0.6}, {"order": "spins opposed in all of the Co–Co pairs at 4.30 Å, all at 4.42 Å, all of the Co–Fe pairs at 4.54 Å and none of the Fe–Fe pairs at 4.62 Å (0.5 μB on Co)", "energy_meV_per_magnetic_atom": -0.5}, {"order": "parallel spins on Fe with Co opposed (0.3 μB on Co)", "energy_meV_per_magnetic_atom": 0}]}, "structure": {"cell": {"a": 15.571, "b": 4.626, "c": 6.214, "beta": 108.88}, "sites": [["Sc", "4i", 0.0971, 0, 0.4511], ["Sc", "4i", 0.1699, 0, 0.9691], ["Sc", "4i", 0.3025, 0, 0.6898], ["Sc", "4i", 0.4679, 0, 0.2052], ["Fe", "2a", 0, 0, 0], ["Co", "4i", 0.3191, 0, 0.3132]], "relaxed_in": "r²SCAN", "starting_structure": "a calculated one from the Alexandria database"}, "ground_state": {"method": "r²SCAN", "program": "dft", "energy_above_hull_meV_per_atom": 88}, "notes_on_the_results": {"notes": ["By their coarse meshes of k-points, the list's energies can be several meV off.", "The magnetic order is undecided, since the lowest states are too close to rank with confidence. One of them has a net moment of 1.1 μB per formula unit, and the values are for another. Spins are opposed in all of the Co–Co pairs at 4.31 Å and in none at 4.44 Å. The spins form alternating (001) layers, 1.8 to 2.2 Å apart.", "This is the lowest state found from 11 collinear starts. The list's distances and energies, per Fe or Co atom, are from rougher runs with fewer k-points, on the structure relaxed from parallel spins. With the two compared states relaxed and with the full k-points, this state lies 0.4 meV per Fe or Co atom below the state whose large Fe spins are parallel. The list leaves out further states, from +0.8 up."]}}